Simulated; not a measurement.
{"formula": "LaGeBO5", "space_group": "P3_1", "property": "Seebeck coefficient against doping and temperature", "of": {"carriers": "electrons"}, "method": {"name": "Boltzmann equation at a constant relaxation time, on HSE06's bands with spin–orbit coupling, as our own script fitted them to its levels and r²SCAN's", "program": "The DFT code and BoltzTraP2 26.3.1"}, "notes": ["BoltzTraP2 interpolated the bands from 284 k-points that symmetry leaves distinct, and misses further points near the edges by about 2 meV.", "Each mass is that of one parabolic band with as many electrons and the same conductivity or Seebeck coefficient.", "The values without an axis are for grains of all orientations side by side.", "While one sign of carrier conducts, the coefficient depends on how the relaxation time changes with energy, and not on its length. The second set of values has scattering in proportion to the density of states, which in doped crystals missed measurements by more, nearly always falling short, and sometimes had the wrong sign.", "Doping only moves the Fermi level in the static crystal's bands, which is crude at 10²¹ per cm³. Phonon drag and polarons are left out, and whether the crystal can be so doped or so heated isn't calculated.", "The remaining notes are on the crystal's structure and ground state.", "The gap in r²SCAN is typically 20 to 30% too narrow, by our tests."], "caution": "Some of these results are doubtful; see the notes after them.", "values": {"net_doping_per_cm3": [1e+18, 1e+19, 1e+20, 1e+21], "seebeck_coefficient_microvolt_per_K": {"300 K": [-389, -206, -59, null], "600 K": [-499, -306, -143, null], "900 K": [-572, -376, -201, null]}, "seebeck_coefficient_with_scattering_by_density_of_states_microvolt_per_K": {"300 K": [-330, -143, -26, null], "600 K": [-436, -245, -100, null], "900 K": [-516, -323, -170, null]}, "seebeck_coefficient_by_axis_microvolt_per_K": {"a": {"300 K": [-387, -204, -59, null], "600 K": [-498, -305, -144, null], "900 K": [-572, -377, -202, null]}, "c": {"300 K": [-394, -211, -58, null], "600 K": [-501, -307, -140, null], "900 K": [-571, -375, -199, null]}}, "conductivity_over_relaxation_time_1e18_per_ohm_m_s": {"300 K": [0.064, 0.59, 5.2, null], "600 K": [0.055, 0.54, 4.9, null], "900 K": [0.053, 0.53, 5.2, null]}, "conductivity_over_relaxation_time_by_axis_1e18_per_ohm_m_s": {"a": {"300 K": [0.067, 0.62, 5.4, null], "600 K": [0.057, 0.56, 5.1, null], "900 K": [0.055, 0.55, 5.4, null]}, "c": {"300 K": [0.057, 0.53, 4.9, null], "600 K": [0.05, 0.49, 4.6, null], "900 K": [0.049, 0.49, 4.8, null]}}, "fermi_level_above_the_conduction_band_bottom_eV": {"300 K": [-0.06, 0.01, 0.14, null], "600 K": [-0.17, -0.05, 0.12, null], "900 K": [-0.31, -0.13, 0.09, null]}, "conductivity_mass_in_electron_masses": {"300 K": [0.44, 0.47, 0.54, null], "600 K": [0.52, 0.52, 0.57, null], "900 K": [0.53, 0.53, 0.54, null]}, "seebeck_mass_in_electron_masses": {"300 K": [0.44, 0.47, 0.43, null], "600 K": [0.52, 0.53, 0.61, null], "900 K": [0.61, 0.62, 0.69, null]}, "highest_power_factor_over_relaxation_time_1e10_W_per_m_K2_s": {"300 K": 9.6, "600 K": 21, "900 K": 30}, "doping_at_that_power_factor_per_cm3": {"300 K": 4e+20, "600 K": 4e+20, "900 K": 3e+20}, "seebeck_coefficient_at_that_power_factor_microvolt_per_K": {"300 K": -72, "600 K": -102, "900 K": -127}, "with_a_coefficient_of_at_least_100_microvolt_per_K": {"highest_power_factor_over_relaxation_time_1e10_W_per_m_K2_s": {"300 K": 3.3}, "doping_at_that_power_factor_per_cm3": {"300 K": 4e+19}, "seebeck_coefficient_at_that_power_factor_microvolt_per_K": {"300 K": -123}}, "gap_of_these_bands_eV": 6.09}, "structure": {"cell": {"a": 7.016, "c": 6.866}, "sites": [["La", "3a", 0.0017, 0.412, 0], ["Ge", "3a", 0.4207, 0.006, 0.167], ["B", "3a", 0.0144, 0.8992, 0.9736], ["O", "3a", 0.0137, 0.0571, 0.11], ["O", "3a", 0.1394, 0.6126, 0.6728], ["O", "3a", 0.1549, 0.3479, 0.3452], ["O", "3a", 0.3266, 0.1419, 0.3257], ["O", "3a", 0.5478, 0.3897, 0.6564]], "relaxed_in": "r²SCAN", "starting_structure": "a measured one from the Crystallography Open Database"}, "ground_state": {"method": "r²SCAN", "program": "dft", "energy_above_hull_meV_per_atom": 0, "magnetic_order": "none"}, "notes_on_the_results": {"notes": ["The bands are r²SCAN's, corrected by a fit to HSE06's own levels at 60 k-points. Near the edges the fit misses a point that is left out of it by about 19 meV, on average.", "The bands have a gap of 6.09 eV, against a gap of 4.87 eV in r²SCAN with spin–orbit coupling. HSE06 places f bands only roughly, so these results would be unreliable if the narrow f bands of La lay near a band edge, which this calculation doesn't tell.", "Within 0.3 eV of their bottom, the conduction bands have minima at Γ (one valley). Near the conduction band's bottom the fit misses one of HSE06's own levels by 55 meV, so a valley there may be only the fit's, and the electrons' masses and coefficients may be well off.", "A null Seebeck coefficient at one doping is where the Fermi level would lie over 0.5 eV beyond the gap, which wasn't calculated.", "The highest power factor is sought among the dopings of 10¹⁷ to 10²¹ per cm³ that give the coefficient the carriers' own sign, and leave the Fermi level within 0.5 eV of the gap. At 300 K its coefficient is under 100 μV/K in size, so the carriers' own conduction of heat would leave a poor thermoelectric."], "on_the_method": {"known_error": "In our only tests with gaps over 1 eV in r²SCAN, on three oxides and TiCoSb, whose gaps reach 2.2 eV, it fell short of all 14 measured coefficients, typically by a third."}}, "run_times": {"this_property": ["r²SCAN+SOC single point with band energies, 9 runs (24 atoms, 4×4×4 k-mesh): from 31 s (bands at 11 k-points) to 3.2 min (bands at 39 k-points) on 16 vCPUs (AMD EPYC), summing to 11 min.", "Gaussian-process model of a hybrid's correction to the bands, 5 runs: 1 to 4 s each on 4 vCPUs (AMD EPYC), summing to 11 s.", "HSE06+SOC single point with band energies, 8 runs (24 atoms, 18 k-points, light settings): from 2.5 min (bands at 6 k-points) to 4.3 min (bands at 9 k-points) on 32 vCPUs (AMD EPYC), summing to 25 min.", "BoltzTraP2, band interpolation and Boltzmann transport (24 atoms, 30 bands, 284 irreducible k-points): 18 s on 4 vCPUs (AMD EPYC).", "BoltzTraP2, band interpolation and search for valleys (24 atoms, 30 bands, 284 irreducible k-points): 6 s on 4 vCPUs (AMD EPYC).", "Together these used 16 vCPU-hours."]}}